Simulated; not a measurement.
{"formula": "YbCrF6", "space_group": "R-3", "property": "magnetic ground state among collinear orders", "method": {"name": "r²SCAN+U (U = 1 eV on Cr)", "program": "dft", "known_error": "On oxides and halides with a U in our tests, it told rightly whether a magnet has a net moment or is an antiferromagnet in 158 of 184, missed measured ordered moments by 0.3 μB on average, and gave an order to 10 of 11 that really have none."}, "notes": ["The moments are spins alone, and a site's is that within a sphere whose radius is about 0.4 of its atom's shortest bond.", "r²SCAN binds trivalent Yb too weakly, by about 0.6 eV for each Yb atom beyond its usual error, and divalent YbCl₂ by 0.4, in our tests against measurement. It also puts Yb's filled 4f levels too high, which narrows the gap of a compound of divalent Yb or closes it.", "Beside the open 4f shell of trivalent Ce, Eu or Yb, the gap in r²SCAN+U usually opens at the 4f levels, and was 4 to 8 times too narrow in our tests on five oxides."], "caution": "Some of these results are doubtful; see the notes after them.", "structure": {"cell": {"a": 5.333, "c": 14.152}, "sites": [["Yb", "3a", 0, 0, 0], ["Cr", "3b", 0, 0, 0.5], ["F", "18f", 0.0222, 0.4011, 0.2451]], "relaxed_in": "r²SCAN+U (U = 1 eV on Cr)", "starting_structure": "a guess, made by putting other elements into another crystal's structure, and relaxing or resizing it with learned potentials"}, "values": {"magnetic_order": "ferrimagnetic", "kind_of_order_is_decided_in_this_method": false, "net_moment_μB_per_formula_unit": 2.0, "magnetisation_T": 0.2, "site_moments_μB": {"Yb": -0.95, "Cr": 2.4}, "list_of_orders": [{"order": "spins opposed in 2/3 of the Cr–Cr pairs at 5.30 Å, 2/3 at 5.66 Å and 1/3 of the Cr–Yb pairs at 3.88 Å", "energy_meV_per_magnetic_atom": -164}, {"order": "spins opposed in 2/3 of the Cr–Cr pairs at 5.30 Å, 2/3 at 5.66 Å and 2/3 of the Cr–Yb pairs at 3.88 Å", "energy_meV_per_magnetic_atom": -164}, {"order": "spins opposed in 2/3 of the Cr–Cr pairs at 5.30 Å, 1/3 at 5.66 Å and half of the Cr–Yb pairs at 3.88 Å", "energy_meV_per_magnetic_atom": -161}, {"order": "the ground state's order (spins opposed in none of the Cr–Cr pairs at 5.30 Å, none at 5.66 Å and all of the Cr–Yb pairs at 3.88 Å)", "energy_meV_per_magnetic_atom": -20}, {"order": "parallel spins", "energy_meV_per_magnetic_atom": 0}]}, "ground_state": {"method": "r²SCAN+U", "program": "dft", "energy_above_hull_meV_per_atom": 26}, "notes_on_the_results": {"notes": ["By their coarse meshes of k-points, the list's energies can be several meV off.", "The magnetic order is undecided, since the runs disagree on how the lowest states rank. One of them has opposed spins and no net moment, and the values are for another. Spins are opposed in all of the Cr–Yb pairs at 3.88 Å and in none of the Cr–Cr pairs at 5.33 Å.", "This is the lowest state found from 11 collinear starts. The list's distances and energies, per Yb or Cr atom, are from rougher runs with fewer k-points, on the structure relaxed from parallel spins. With the two compared states relaxed and with the full k-points, this state lies 170 meV per Yb or Cr atom below parallel spins. The order that is lowest in the list has no final run to set against this one, so the pattern of the opposed spins is in doubt. The list leaves out further states, from −11.6 up. In the list, the states at −20 and 0 are metals.", "The starting structure's symmetry leaves electrons in a partly filled degenerate level, which this order's lower symmetry splits. Parallel spins weren't found with it split alike, so the difference between the two isn't a coupling of spins alone.", "In its magnetic order, a distortion strains the crystal by up to 1.1% and shifts atoms by up to 0.02 Å, which is averaged out in the structure that is given.", "Its bands and formation energy have no values with spin–orbit coupling, since the further runs for that didn't find the crystal's gap again, even without the coupling.", "The sizes of their spin moments in μB with the coupling, and in brackets without it, are: Yb 0.88 (0.95), Cr 2.40 (2.40), net 2.08 (2.00) per formula unit."]}}